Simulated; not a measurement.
{"formula": "HoMnO3", "space_group": "P6_3cm", "property": "relaxed structure and ground state", "method": {"name": "vdW-DF2", "program": "VASP 6.6.1", "in_general": "The crystal is relaxed with density functional theory in VASP, a plane-wave PAW code, using vdW-DF2, a nonlocal van der Waals functional, with spin. DFT starts from a learned potential's guess (PET-MAD or PET-OMat) where that lies near the starting structure, and from the starting structure too where the guess goes far. A few collinear magnetic orders are tried wherever a moment survives, and the relaxation keeps the starting symmetry unless such an order lowers it. All this is at 0 K, for perfectly ordered crystals, without zero-point energy, spin–orbit coupling or a Hubbard U. VASP gives the energies, forces and stresses, and our own optimiser moves the atoms and the cell, with the stress corrected for the finite cutoff.", "caveats": ["Holding 4f in the core can leave false steps in formation energy against La and Lu, which keep it in the valence. We haven't measured them in vdW-DF2. A frozen 4f shell overstates the lanthanides' contraction. In our r²SCAN tests against measured cells, insulators' volumes were typically 2% too large with Pr or Nd and 1 to 2% too small with Dy to Tm, against 0.5% too large with Y, La or Lu.", "This functional's exchange is a GGA's, which makes a magnetic insulator's gap far too narrow, or closes it. In our test rev-vdW-DF2 gave NiCl₂ 1.0 eV, where HSE06 gave 4.2.", "Our PAW files hold the 4f electrons of Ho in the core, as those of a trivalent ion, so its 4f moments and levels are left out unless a method treats that shell by name."]}, "notes": ["Ho is calculated as trivalent, with its 4f electrons held in the core, so their moment and levels are left out.", "Holding 4f in the core can leave false steps in formation energy against La and Lu, which keep it in the valence. We haven't measured them in vdW-DF2. A frozen 4f shell overstates the lanthanides' contraction. In our r²SCAN tests against measured cells, insulators' volumes were typically 2% too large with Pr or Nd and 1 to 2% too small with Dy to Tm, against 0.5% too large with Y, La or Lu.", "This functional's exchange is a GGA's, which makes a magnetic insulator's gap far too narrow, or closes it. In our test rev-vdW-DF2 gave NiCl₂ 1.0 eV, where HSE06 gave 4.2."], "values": {"volume_Å3_per_atom": 13.11, "density_g_per_cm3": 6.79, "formation_energy_eV_per_atom": -3.031, "band_gap_eV": 0.64, "least_direct_gap_eV": 0.67, "magnetic_order_without_4f_moments": "antiferromagnetic", "net_spin_moment_without_4f_moments_μB_per_formula_unit": 0.0, "largest_atomic_spin_moment_without_4f_moments_μB": 3.08}, "structure": {"cell": {"a": 6.233, "c": 11.685}, "sites": [["Ho", "2a", 0, 0, 0], ["Ho", "4b", "1/3", "2/3", 0.0444], ["Mn", "6c", 0.3339, 0, 0.2755], ["O", "2a", 0, 0, 0.299], ["O", "4b", "1/3", "2/3", 0.2559], ["O", "6c", 0.3061, 0, 0.1124], ["O", "6c", 0.3604, 0, 0.4382]], "relaxed_in": "vdW-DF2", "starting_structure": "a measured one from the Crystallography Open Database", "before_relaxation": {"space_group": "P6_3cm", "cell": {"a": 6.141, "c": 11.412}, "sites": [["Ho", "2a", 0, 0, 0], ["Ho", "4b", "1/3", "2/3", 0.0425], ["Mn", "6c", 0.3224, 0, 0.2731], ["O", "2a", 0, 0, 0.2968], ["O", "4b", "1/3", "2/3", 0.2561], ["O", "6c", 0.3054, 0, 0.1131], ["O", "6c", 0.3567, 0, 0.4405]]}}, "measured": ["Measured at an unlisted temperature: a = 6.141 Å and c = 11.412 Å (Muñoz et al., Chemistry of Materials 13, 1497, 2001; COD 4002323). The relaxed volume is 5.5% larger. In the measured cell, the relaxed fractional coordinates put every atom within 0.08 Å of its measured place."], "notes_on_the_results": {"notes": ["Relaxed HoMnO₃: space group P6_3cm, 30 atoms in the primitive cell, 13.11 Å³ per atom, 6.79 g/cm³", "Neighbours: Ho1 and Ho2 have 7 O at 2.31 to 2.47 Å. Mn has 5 O (2 at 1.91, 2 at 2.09 and 1 at 2.10 Å) [MnO₅ trigonal bipyramid]. O1 and O2 have 3 Mn at 2.09 to 2.10 Å and 1 Ho at 2.35 to 2.47 Å. O3 and O4 have 1 Mn at 1.91 Å and 3 Ho at 2.31 to 2.36 Å. The shortest Ho–Mn distance is 3.35 Å, Mn–Mn 3.60 Å and Ho–Ho 3.60 Å.", "Formation energy: −3.031 eV per atom, from hcp Ho (space group P6_3/mmc), antiferromagnetic γ-Mn (space group I4/mmm, not its usual form) and O₂ molecules.", "Magnetism: undecided, since the lowest states are too close to rank with confidence. One has a net moment of 1.3 μB per formula unit, and the results here are for another, which is antiferromagnetic, with no net moment. Spins are opposed in 2/3 of the Mn–Mn pairs at 3.60 Å. The moments within atomic spheres, whose radii are about 0.4 of each atom's shortest bond and so grow with it, are Mn ±3.08 and ±2.98; O1 ±0.03; O3 ±0.03; O4 ±0.04 μB. Ho's 4f moment is left out, since its 4f electrons are held in the core.", "This is the lowest state found from 11 collinear starts. On the structure relaxed from parallel spins, rougher runs with fewer k-points give the states these energies in meV per Mn, by the share of Mn–Mn pairs that are opposed: this order (2/3 at 3.62 Å and 5/9 at 6.19 Å), −63; 2/3 at 3.62 Å and 4/9 at 6.19 Å, −63; 2/3 at 3.62 Å and 2/3 at 6.19 Å, −59; 4/9 at 3.62 Å and 7/9 at 6.19 Å, −40; parallel, 0. With each relaxed and with the full k-points, this state lies 67 meV per Mn below parallel spins. The list leaves out further states, from −32 up. In the list, the state at 0 is a metal.", "Band gap (vdW-DF2): 0.64 eV, indirect, from L to Γ. The least direct gap is 0.67 eV, at Γ."]}, "run_times": {"this_calculation": ["The learned potential PET-OMat, first guess at the structure, which DFT may not use (30 atoms): 8 s on 4 vCPUs (AMD EPYC).", "VASP, vdW-DF2 single point, 19 runs (spin-polarised): from 2.7 min (30 atoms, 18 k-points, light settings) to 30 min (60 atoms, 54 k-points) on 32 vCPUs, summing to 3.5 h.", "The learned potential PET-OMat, finite-difference Hessian to precondition DFT's relaxation, 4 runs: from 12 s to 16 s (both of those: 30 atoms) on 4 vCPUs (AMD EPYC), summing to 60 s.", "VASP, vdW-DF2 relaxation, 4 runs (spin-polarised, 4 steps): from 12 min (30 atoms, 75 k-points) to 56 min (60 atoms, 16 k-points) on 32 vCPUs, summing to 2.3 h.", "VASP, vdW-DF2 single point with band energies (30 atoms, 108 k-points, bands at 260 k-points, spin-polarised): 63 min on 32 vCPUs (AMD EPYC).", "Together these used 219 vCPU-hours."]}}